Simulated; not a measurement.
{"molecule": "W(CO)3", "what": "The cross section and rate for the ionisation of tricarbonyltungsten by electrons, with its polarisability, in the gas", "formula": "C3O3W", "ligands": {"CO": "carbonyl"}, "about": "Each species is calculated as one molecule in vacuum, in its lowest form found. Molecules are chosen to fill series, and some have never been made.", "series": ["The ions of M(CO)3, in the gas", "The ions of W(CO)2L (L neutral), in the gas", "The ions of W(CO)ₙ, in the gas"], "method": {"structure": "The lowest form found of the neutral, a singlet, from starts that the learned potential OrbMol-v2 proposed. It was relaxed in ωB97X-D3(BJ), in PySCF.", "cross_section": "The binary-encounter-Bethe (BEB) model of Kim and Rudd (Phys. Rev. A 50, 3954), a formula with no fitted constant, on the binding and kinetic energies of Hartree–Fock orbitals from PySCF 2.15.1. Those are in def2-TZVP. The level with the largest share (100%) of the orbital that ωB97X-D3(BJ)'s ion lacks is moved to ωB97M-V's vertical ionisation energy, as is any that lies above that, and the others keep Hartree–Fock's energies, which are often too deep. The rates depend strongly on those levels, so they're rougher than the peak. It's the total over all the ions that a collision gives, but leaves out excitation followed by autoionisation. Orbitals of like energies are listed together. Atoms beyond Ne have that basis uncontracted, and SBKJC core potentials, after Huo and Kim (Chem. Phys. Lett. 319, 576). Ionisation from those cores is left out.", "on_G₀W₀'s_levels": "The same sum, on ωB97X-D3(BJ)'s orbitals in that basis, with their binding energies from PySCF's G₀W₀ (density-fitted, by analytic continuation), and with no level moved. Each estimates a band of the photoelectron spectrum, without spin–orbit coupling, though beyond about 20 eV a real band often breaks up into satellites. Levels that DFT puts deeper than 40 eV only keep DFT's energies, and are marked so. A level's make-up is Löwdin's, in the free atoms' orbitals.", "dipole_and_polarisability": "ωB97M-V without its VV10 term, in PySCF, with all electrons in x2c-TZVPPall and diffuse functions. The polarisability is the electronic part alone, from the dipole in small static fields."}, "checks_against_measurements": ["On 1 measured peak cross section of a transition metal's compound, BEB on Hartree–Fock's levels is off by 0.30 Å² (2.0%), but that is too few to judge. BEB on G₀W₀'s levels is off by 9.7%.", "The rates, and the cross sections away from the peak, aren't checked.", "On 23 measured first photoelectron bands of transition metals' compounds (mostly closed shells), G₀W₀ is off by a mean of 0.25 eV (2.6%) and at most 0.7 eV, which passes the limit of 5% that was set beforehand. Their deeper levels aren't checked.", "On 16 measured polarisabilities (of hydrides, halides, three metallocenes and OsO4), ωB97M-V is off by a mean of 0.31 Å³ (3.6%), which passes the limit of 6% that was set beforehand, as do its trends. It had no case like this one, so this counts as unchecked."], "vertical_ionisation_energy_eV": {"ωB97M-V": 7.93, "PBE0-D3(BJ)": 8.17, "r²SCAN-D4": 8.2, "B2GP-PLYP-D3(BJ)": 8.28, "CCSD(T)": 8.19}, "Hartree–Fock_orbitals_[binding_eV,kinetic_eV,electrons]": [[8.4, 41.7, 4, "moved to the ionisation energy"], [8.6, 41.9, 2], [15.9, 54.6, 6], [16.6, 49.7, 6], [16.9, 49.6, 4], [17.7, 52.0, 2], [20.8, 67.9, 4], [21.5, 59.8, 2], [39.6, 76.6, 6], [52.8, 48.6, 6], [92.6, 36.1, 2], [308.8, 436.2, 6], [560.7, 794.4, 6]], "BEB_cross_section_Å²": {"8 eV": 0.0268, "10 eV": 1.03, "12 eV": 2.09, "15 eV": 3.38, "20 eV": 5.8, "30 eV": 9.93, "50 eV": 13.4, "70 eV": 14.3, "100 eV": 14.2, "200 eV": 11.7, "500 eV": 7.13, "1000 eV": 4.39}, "its_peak": {"eV": 80, "Å²": 14.4}, "BEB_rate_coefficient_for_Maxwellian_electrons_m³_per_s": {"kT = 2 eV": {"value": 1e-15, "with_the_methods'_highest_and_lowest_ionisation_energies": [8.7e-16, 1e-15]}, "kT = 3 eV": {"value": 5.6e-15, "with_the_methods'_highest_and_lowest_ionisation_energies": [4.9e-15, 5.6e-15]}, "kT = 5 eV": {"value": 2.6e-14, "with_the_methods'_highest_and_lowest_ionisation_energies": [2.4e-14, 2.6e-14]}, "kT = 10 eV": {"value": 1.1e-13, "with_the_methods'_highest_and_lowest_ionisation_energies": [1e-13, 1.1e-13]}}, "on_G₀W₀'s_levels": {"G₀W₀_levels_[binding_eV,kinetic_eV,electrons,make-up]": [[7.9, 44.8, 4, "66% W 5d, 24% O 2p"], [8.2, 45.3, 2, "61% W 5d, 27% O 2p"], [14.1, 55.7, 6, "61% O 2p, 23% C 2p"], [14.7, 51.8, 6, "48% O 2p, 28% C 2p"], [14.9, 49.3, 4, "53% O 2p, 34% C 2p"], [15.3, 52.8, 2, "50% O 2p, 29% C 2p"], [17.8, 67.3, 4, "45% O 2p, 23% C 2s"], [18.4, 57.5, 2, "31% C 2s, 29% O 2p"], [33.3, 77.7, 6, "57% O 2s"], [47.7, 49.0, 6, "97% W 5p", "DFT's"], [83.2, 36.9, 2, "95% W 5s", "DFT's"], [282.1, 435.4, 6, "99% C 1s", "DFT's"], [524.0, 793.7, 6, "100% O 1s", "DFT's"]], "BEB_cross_section_Å²": {"8 eV": 0.0232, "10 eV": 1.07, "12 eV": 2.11, "15 eV": 3.52, "20 eV": 6.87, "30 eV": 11.5, "50 eV": 15.4, "70 eV": 16.4, "100 eV": 16.2, "200 eV": 13.2, "500 eV": 8.0, "1000 eV": 4.91}, "its_peak": {"eV": 78, "Å²": 16.4}, "BEB_rate_coefficient_for_Maxwellian_electrons_m³_per_s": {"kT = 2 eV": 1.1e-15, "kT = 3 eV": 6e-15, "kT = 5 eV": 2.9e-14, "kT = 10 eV": 1.2e-13}, "agreement": "Its first level, at 7.93 eV, is 1% below ωB97M-V's vertical ionisation energy without its spin–orbit shift. Its peak is 14% above that on Hartree–Fock's levels, and its rate at kT = 3 eV is 8% above theirs."}, "in_ωB97M-V": {"dipole_moment_D": 6.8, "mean_polarisability_Å³": 13.5}, "atoms_in_ωB97X-D3(BJ)_Å": "W 0.000 0.000 0.000; C -0.465 1.231 1.390; O -0.779 1.962 2.228; C -1.029 -1.289 0.970; O -1.675 -2.042 1.563; C -1.648 0.507 -0.829; O -2.659 0.811 -1.300", "run_times": ["ωB97X-D3(BJ) relaxations of a neutral species, with its vibrations, and its single points in four functionals and with spin–orbit coupling, and its ions at that structure, its Hartree–Fock orbitals and its dipole in small fields, in PySCF (7 atoms): 1,109 s on 8 vCPUs (AMD EPYC).", "ωB97X-D3(BJ) single points of a neutral and its cation, with the neutral's Hartree–Fock orbitals and G0W0 levels, in PySCF (7 atoms): 79 s on 8 vCPUs (AMD EPYC)."]}